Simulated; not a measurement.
{"formula": "CoB4O7", "space_group": "Cmcm", "property": "magnetic ordering temperature, exchange couplings and magnons", "method": {"name": "r²SCAN+U (U = 2.3 eV on Co) fit to collinear orders' energies, with a classical Monte Carlo", "program": "The DFT code and UppASD 6.0.2", "known_error": "On oxides and fluorides with a U it was mostly too low, and came within a quarter of the measured ordering temperature for 7 of 9 in our first test but only 1 of 11 in a second, where it gave 0.1 to 2 times the measured one, and it was far too high for a ferromagnetic iodide."}, "notes": ["These values belong to the calculated collinear order, which may well not be the real one, and another order would have others.", "The couplings are from the energies of collinear orders, with the relaxed crystal held. 16 runs were made, in cells of up to 48 atoms. The k-meshes have 24 to 75 points.", "The model leaves out anisotropy, which can hold a collinear order against a small gain.", "The Curie–Weiss temperature is much rougher than an ordering temperature, and can have the wrong sign where couplings compete.", "A coupling's neighbours are the number of such pairs that an atom of its first site has, on average.", "With the same couplings, quantum spins S would have mean-field and Curie–Weiss temperatures (S + 1)/S times as large as these classical ones.", "With a U the couplings and magnons may still be too strong. Classical spins order too low, which can hide that in the temperature.", "The remaining notes are on the crystal's structure and ground state.", "A real form can lie above another if it is made at high pressure or temperature. DFT can also misrank two forms, as r²SCAN puts rutile above anatase, and hcp Co above bcc.", "In our tests on oxides, the gap in r²SCAN with a U missed measured ones by 0.5 eV on average, and was about as often too wide as too narrow.", "r²SCAN+U can choose the wrong magnetic order, or give one to a crystal that really has none."], "caution": "Some of these results are doubtful; see the notes after them.", "values": {"neel_temperature_K": null, "mean_field_temperature_K": null, "curie_weiss_temperature_K": -13, "model_keeps_the_order": false, "magnon_bandwidth_meV": null, "mean_spins_with_what_they_induce_μB": {"Co": 3.0}, "chief_couplings": [{"pair": "Co–Co", "distance_Å": 4.06, "neighbours": 2, "spins": "half opposed", "J_meV": -0.68}, {"pair": "Co–Co", "distance_Å": 4.22, "neighbours": 2, "spins": "half opposed", "J_meV": -0.28}, {"pair": "Co–Co", "distance_Å": 5.17, "neighbours": 2, "spins": "opposed", "J_meV": -0.69}, {"pair": "Co–Co", "distance_Å": 6.02, "neighbours": 4, "spins": "half opposed", "J_meV": 0.0}, {"pair": "Co–Co", "distance_Å": 6.32, "neighbours": 4, "spins": "parallel", "J_meV": 0.0}, {"pair": "Co–Co", "distance_Å": 6.47, "neighbours": 2, "spins": "parallel", "J_meV": -0.01}, {"pair": "Co–Co", "distance_Å": 8.17, "neighbours": 8, "spins": "opposed", "J_meV": -0.01}]}, "structure": {"cell": {"a": 10.859, "b": 6.474, "c": 5.174}, "sites": [["Co", "4c", 0, 0.2421, 0.25], ["B", "8e", 0.2966, 0, 0], ["B", "8g", 0.1172, 0.808, 0.25], ["O", "4c", 0, 0.9208, 0.25], ["O", "8g", 0.22, 0.9756, 0.25], ["O", "16h", 0.1287, 0.3172, 0.5225]], "relaxed_in": "r²SCAN+U (U = 2.3 eV on Co)", "starting_structure": "a calculated one from the Materials Project"}, "ground_state": {"method": "r²SCAN+U", "program": "dft", "energy_above_hull_meV_per_atom": 24, "magnetic_order": "antiferromagnetic"}, "notes_on_the_results": {"notes": ["They are fitted to E = −Σ J e·e over pairs of unit vectors, so a positive J favours parallel spins. There are 7 couplings, out to 8.2 Å, which take in those of longer bonds. The fit misses the energies by 0.00 meV per spin, where those energies span 2.4 meV per spin.", "All of one atom's couplings add up to: Co +1.42 meV. In such a sum each counts as positive where it favours this order. In the model, parallel spins lie 2.4 meV per spin above this order, with the structure held.", "Cooled in UppASD, the model ends in a spiral or canted state, 0.16 meV per spin below this order. That gain is 18.5% of the cooled state's energy. In that state the Co–Co pairs at 4.06 Å that are parallel in this order have a mean cosine of −0.34, and the Co–Co pairs at 4.06 Å that are opposed in this order have a mean cosine of −0.34.", "In a classical Monte Carlo (UppASD) the cooled state orders at 2.3 K, against 6.7 K in mean field. Since that state isn't the collinear order that was calculated, neither of its temperatures is given as a value. In one direction its order has next to no stiffness, since its layers or chains are hardly coupled or since couplings cancel, and a lone layer or chain of such spins never quite orders. So the Monte Carlo's figure is only an estimate: the temperature at which the order spreads across the finite sample that was simulated, or across one of its layers. Whether and where the real crystal orders would depend on its anisotropy and on quantum fluctuations, which are left out.", "The remaining notes are on the crystal's structure and ground state.", "The crystal lies 24 meV per atom above another structure of this formula, one from the Materials Project in space group Pbca."]}, "run_times": {"this_property": ["r²SCAN+U single point, 14 runs (48 atoms, spin-polarised): from 10 s (36 k-points) to 24 s (32 k-points) on 16 vCPUs (AMD EPYC), summing to 3.3 min.", "r²SCAN+U single point, 2 runs (24 atoms, 75 k-points, spin-polarised): 15 to 26 s each on 4 vCPUs (AMD EPYC).", "UppASD, classical Heisenberg Monte Carlo temperature scan with the model's ground state (4 spins and 48 couplings per cell, supercells of some thousands of spins): 27 s on 16 vCPUs (AMD EPYC).", "Together these used 63 vCPU-minutes."]}}